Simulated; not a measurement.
{"formula": "Fe2AsI8", "space_group": "Cm", "property": "relaxed structure and formation energy", "method": {"name": "r²SCAN+U+rVV10 (U = 2.5 eV on Fe)", "program": "our DFT code", "known_error": "On oxides and halides with a U in our tests, it missed measured formation enthalpies by 0.03 eV per atom and volumes by 2% on average. Its competing phases and elements may have used any of our builds. Put on one zero, their energies agreed within 0.13 meV per atom in nine of ten, but about one magnetic run in fifty ended in another state."}, "notes": ["A learned potential took the relaxation's first steps, and DFT finished it. No distortion of lower symmetry was looked for, except any that an order of spins or orbitals brings, so the crystal may be unstable against one.", "The values with spin–orbit coupling rest on a further run, with no atom moved and the spins started along c. All the others leave it out. In our tests on six compounds, our DFT code and VASP differed by 0.01 eV per atom on average in the coupling's effect on the formation energy.", "The hull is built from a list of measured and predicted phases of these elements, in the same method. Most of those were relaxed by a learned potential and then loosely by DFT, which in a few left the potential's cell as it was.", "The energies of the metals with a U, and of O₂, F₂ and Cl₂, each have a shift that is fitted to measured formation enthalpies.", "A label such as Fe1 counts that element's sites, in the structure's order.", "Our list of phases has no other structure of this formula, so none was compared.", "Its gap is called direct or indirect in the zone of the magnetic cell, which is twice as large as the crystal's primitive cell and folds its bands.", "In our tests on five chlorides and bromides, the gap in r²SCAN with a U was up to 1.5 eV too narrow.", "With spin–orbit coupling a gap in r²SCAN+U+rVV10 is usually too narrow, so it needn't be nearer the real one than the gap without.", "r²SCAN+U+rVV10 can choose the wrong magnetic order, or give one to a crystal that really has none.", "With a U, an order of the d orbitals can distort a crystal far more than it really does."], "caution": "Some of these results are doubtful; see the notes after them.", "structure": {"cell": {"a": 14.559, "b": 8.435, "c": 6.867, "beta": 91.46}, "sites": [["Fe", "2a", 0, 0, 0], ["Fe", "2a", 0.3472, 0, 0.209], ["As", "2a", 0.1683, 0, 0.608], ["I", "2a", 0.0044, 0, 0.3871], ["I", "2a", 0.3502, 0, 0.8349], ["I", "2a", 0.5142, 0, 0.3118], ["I", "2a", 0.8337, 0, 0.8797], ["I", "4b", 0.0994, 0.2361, 0.843], ["I", "4b", 0.2593, 0.2389, 0.3529]], "relaxed_in": "r²SCAN+U+rVV10 (U = 2.5 eV on Fe)", "before_relaxation": {"source": "a calculated one from the Open Quantum Materials Database", "space_group": "C2/m", "cell": {"a": 15.275, "b": 9.417, "c": 7.014, "beta": 91.69}, "sites": [["Fe", "4i", 0.1673, 0, 0.4173], ["As", "2a", 0, 0, 0], ["I", "4i", 0.162, 0, 0.7839], ["I", "4i", 0.3256, 0, 0.3374], ["I", "8j", 0.0809, 0.2082, 0.2499]]}}, "values": {"formation_energy_eV_per_atom": -0.221, "energy_above_hull_meV_per_atom": 86, "band_gap_eV": 1.03, "gap_is_direct": false, "least_direct_gap_eV": 1.14, "density_g_per_cm3": 4.74, "volume_Å3_per_atom": 38.32, "magnetic_order": "antiferromagnetic", "kind_of_order_is_decided_in_this_method": true, "net_moment_μB_per_formula_unit": 0.0, "formation_energy_with_spin_orbit_eV_per_atom": -0.211, "band_gap_with_spin_orbit_eV": 0.87, "dimensions_of_bonding": 1, "is_polar": true, "nearest_neighbours_Å": {"Fe–I": 2.51, "As–I": 2.77}, "neighbours": {"Fe1": "4 I (1 at 2.54, 1 at 2.66 and 2 at 2.70 Å) [FeI₄ tetrahedron, angles 95 to 114°]", "Fe2": "4 I (1 at 2.51, 1 at 2.57 and 2 at 2.60 Å) [FeI₄ tetrahedron, angles 102 to 114°]", "As": "6 I at 2.77 to 3.04 Å [AsI₆ octahedron, angles 84 to 94°]", "I1, I2, I5 and I6": "1 Fe at 2.57 to 2.70 Å and 1 As at 2.77 to 3.04 Å (Fe–I–As 85 to 123°)", "I3 and I4": "1 Fe at 2.51 to 2.54 Å"}, "lowest_mixture_of_other_formulas": [{"formula": "FeI2", "space_group": "C2/m", "share_of_atoms": 0.545, "formation_energy_eV_per_atom": -0.431, "structure_is_from": "the Materials Project"}, {"formula": "AsI3", "space_group": "R-3", "share_of_atoms": 0.364, "formation_energy_eV_per_atom": -0.198, "structure_is_from": "the Materials Project"}, {"formula": "I2", "share_of_atoms": 0.091}], "energy_above_that_mixture_meV_per_atom": 86}, "notes_on_the_results": {"notes": ["The crystal's relaxation began in space group C2/m with 11 atoms in the primitive cell, and didn't keep that symmetry.", "Through its 4 I, each Fe shares an edge with 1 As, and a corner with 1 As. Through its 6 I, As shares edges with 2 Fe, and corners with 2 Fe.", "The strongest bonds, judged by their lengths, form chains, and the shortest contact between those is I–I at 4.08 Å.", "The formation energy is relative to Fe's fitted energy, grey As and solid I₂.", "Occupations of the d shells' natural orbitals, out of 1 for each spin, with U = 2.5 eV on Fe: Fe2, majority 1.00 × 5 and minority 0.34, 0.33, 0.24, 0.14, 0.11; Fe1, majority 1.00 × 4, 0.99 and minority 0.98, 0.14, 0.11, 0.09, 0.05.", "The electrons with a U may settle in several states, and this is the lowest that a search found in this cell. The orbitals with a U have less symmetry than the starting structure, and the atoms were free to follow.", "Its band edges weren't searched for again with spin–orbit coupling, so its gap with that may be too wide."]}, "run_times": {"relaxation_and_ground_state": ["The learned potential PET-OMat, first guess at the structure, which DFT may not use (11 atoms): 10 s on 4 vCPUs (AMD EPYC).", "Our DFT code, r²SCAN+U+rVV10 single point, 10 runs (11 atoms): from 25 s to 2.8 min (both of those: 24 k-points, spin-polarised) on 4 vCPUs, summing to 9.1 min.", "Our DFT code, r²SCAN+U+rVV10 single point, 20 runs (spin-polarised): from 10 s (22 atoms, 15 k-points, light settings) to 81 s (22 atoms, 18 k-points, light settings) on 16 vCPUs, summing to 9.1 min.", "Our DFT code, r²SCAN+U+rVV10 search for the lowest filling of the orbitals, 3 runs (spin-polarised, light settings): from 87 s (22 atoms, 4 k-points) to 5.6 min (11 atoms, 9 k-points) on 4 vCPUs (Intel Xeon), summing to 13 min.", "Our DFT code, r²SCAN+U+rVV10 relaxation, 7 runs (spin-polarised): from 14 s (11 atoms, 48 k-points, 2 steps) to 4.2 min (22 atoms, 48 k-points, 6 steps) on 16 vCPUs, summing to 10 min.", "Our DFT code, r²SCAN+U+rVV10 single point with band energies, 3 runs (22 atoms, spin-polarised): from 31 s (8 k-points, bands at 10 k-points) to 2.8 min (48 k-points, bands at 63 k-points) on 16 vCPUs (Intel Xeon), summing to 5.8 min.", "Our DFT code, r²SCAN+U+rVV10+SOC single point with band energies (22 atoms, 8 k-points, bands at 10 k-points): 99 s on 16 vCPUs (Intel Xeon).", "Together these used 8.6 vCPU-hours."]}}